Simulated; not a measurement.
{"formula": "C7H7NS4W", "space_group": "P-1", "property": "Bader charges", "method": {"name": "r²SCAN+rVV10, with Bader's analysis of the density", "program": "our DFT code", "known_error": "In our tests on over 100 crystals, our DFT code's and VASP's mean charges of an element differed by 0.01 e in the median, and by about 0.3 e at most, in perchlorates, where our DFT code's match a calculation with all the electrons."}, "notes": ["Sites are numbered by element in the order of the structure's list, and are given only where an element's atoms differ by 0.05 e or more.", "A Bader charge is not an oxidation state: in a salt it's usually smaller, and in an alloy it also counts how the atoms share the space.", "Our own script averages the atoms' charges, and gives any maximum of the density on a bond between two like atoms of a non-metal or metalloid to those atoms.", "The values leave out spin–orbit coupling."], "caution": "The crystal's structure or ground state is in some doubt; see the notes after the results.", "values": {"mean_charges_e": {"N": -1.37, "H": 0.09, "W": 1.91, "C": 0.12, "S": -0.5}, "charges_of_unlike_sites_e": {"C1": -0.02, "C2": 0.52, "C3": 0.0, "C4": 0.01, "C5": 0.51, "C6": -0.11, "C7": -0.1, "S1": -0.37, "S2": -0.56, "S3": -0.71, "S4": -0.34}, "mean_basin_volumes_Å3": {"N": 12.8, "H": 6.2, "W": 13.9, "C": 9.6, "S": 29.6}}, "structure": {"cell": {"a": 7.49, "b": 8.498, "c": 9.387, "alpha": 73.13, "beta": 74.86, "gamma": 64.94}, "sites": [["N", "2i", 0.0633, 0.0301, 0.2476], ["H", "2i", 0.076, 0.2909, 0.8788], ["H", "2i", 0.259, 0.6128, 0.1915], ["H", "2i", 0.2655, 0.6488, 0.8958], ["H", "2i", 0.321, 0.9808, 0.8637], ["H", "2i", 0.4095, 0.7284, 0.7329], ["H", "2i", 0.4396, 0.6714, 0.3513], ["H", "2i", 0.5054, 0.8147, 0.1877], ["W", "2i", 0.1606, 0.2237, 0.2989], ["C", "2i", 0.0368, 0.1998, 0.8444], ["C", "2i", 0.1187, 0.9168, 0.7894], ["C", "2i", 0.15, 0.7461, 0.1944], ["C", "2i", 0.1727, 0.0294, 0.8357], ["C", "2i", 0.1952, 0.8627, 0.2418], ["C", "2i", 0.259, 0.7316, 0.7818], ["C", "2i", 0.3918, 0.8083, 0.288], ["S", "2i", 0.1861, 0.6319, 0.6716], ["S", "2i", 0.1914, 0.3495, 0.4537], ["S", "2i", 0.2945, 0.3131, 0.0741], ["S", "2i", 0.3842, 0.9495, 0.4032]], "relaxed_in": "r²SCAN+rVV10", "starting_structure": "a measured one from the Crystallography Open Database"}, "ground_state": {"method": "r²SCAN+rVV10", "program": "our DFT code", "energy_above_hull_meV_per_atom": 172, "magnetic_order": "none"}, "notes_on_the_results": {"notes": ["The remaining notes are on the crystal's structure and ground state.", "In our tests on crystals of molecules, so narrow a gap in r²SCAN+rVV10 was typically 25 to 40% narrower than HSE06's."]}, "run_times": {"this_property": ["Our DFT code, r²SCAN+rVV10 single point with Bader charges (40 atoms, 80 k-points): 32 s on 16 vCPUs (AMD EPYC)."]}}